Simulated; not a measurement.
{"formula": "AmO2(IO3)2", "space_group": "P2_1/c", "property": "band gap", "method": {"name": "HSE06, without phonons or spin–orbit coupling", "program": "our DFT code", "known_error": "We have no test on such magnets, and in our tests on four magnetic dioxides of actinides HSE06 missed the measured gap by 0.3 eV on average."}, "notes": ["Whether the gap is direct is judged in the zone of the magnetic cell, which is twice as large as the crystal's primitive cell and folds its bands.", "With americium this gap may depend on the code: in our one test, of its diiodide, VASP's was 0.4 eV narrower than our DFT code's.", "Spin–orbit coupling, which is left out, splits a partly filled f shell, and may change this gap markedly.", "The remaining notes are on the crystal's structure and ground state.", "Nearly all the compounds of Am from which the hull is built are copies of like elements' compounds, so a missing competing phase is likelier than usual.", "A partly filled 5f shell has several states in r²SCAN, and a calculation can end in one that is up to 0.1 eV per atom above the lowest, with another gap and another ranking of the magnetic orders. In our tests against measurement, r²SCAN bound trivalent americium too weakly, by about 0.8 eV for each Am atom, and tetravalent by 0.4. So it can make americium divalent where it really isn't.", "The ground state's moments on americium are the spins alone, without the orbital moments that spin–orbit coupling brings. In trivalent americium, the usual kind, the orbital moment cancels the spin, so americium may really have no moment.", "r²SCAN puts the filled 5f levels of americium too high and the empty ones too low, so the real gap may be much wider than r²SCAN's, as it was by 1.5 to 2 eV in our tests of three dioxides.", "r²SCAN+rVV10 can choose the wrong magnetic order, or give one to a crystal that really has none."], "caution": "The crystal's structure or ground state is in some doubt; see the notes after the results.", "structure": {"cell": {"a": 4.2, "b": 17.04, "c": 5.418, "beta": 117.98}, "sites": [["Am", "2a", 0, 0, 0], ["I", "4e", 0.4256, 0.1632, 0.759], ["O", "4e", 0.1423, 0.6327, 0.7206], ["O", "4e", 0.1872, 0.045, 0.3247], ["O", "4e", 0.44, 0.0653, 0.9125], ["O", "4e", 0.4047, 0.7185, 0.4216]], "relaxed_in": "r²SCAN+rVV10", "starting_structure": "a guess, made by putting other elements into another crystal's structure, with its cell estimated from like compounds, by learned potentials and a fit to DFT's volumes"}, "values": {"band_gap_eV": 2.96, "gap_type": "indirect", "least_direct_gap_eV": 2.99, "band_gap_with_spin_orbit_eV": null}, "ground_state": {"method": "r²SCAN+rVV10", "program": "our DFT code", "energy_above_hull_meV_per_atom": 16, "band_gap_eV": 1.85, "band_gap_with_spin_orbit_eV": 1.72, "magnetic_order": "antiferromagnetic"}, "notes_on_the_results": {"notes": ["HSE06 with spin–orbit coupling isn't set up here for magnets. The change that the coupling makes in r²SCAN+rVV10 would leave a gap of 2.83 eV, but what it does to this partly filled shell there needn't hold in HSE06.", "The remaining notes are on the crystal's structure and ground state.", "The ground state's band edges weren't searched for again with spin–orbit coupling, so its gap with that may be too wide."]}, "run_times": {"this_property": ["Our DFT code, HSE06 single point with band energies (44 atoms, 12 k-points, bands at 7 k-points, spin-polarised): 14 min on 32 vCPUs (Intel Xeon).", "Our DFT code, PBEsol+U single point, 2 runs (44 atoms, 6 k-points, spin-polarised): 20 to 25 s each on 4 vCPUs (AMD EPYC).", "Our DFT code, PBEsol+U search for the lowest filling of the orbitals (44 atoms, 6 k-points, spin-polarised, light settings): 25 s on 4 vCPUs (AMD EPYC).", "Our DFT code, HSE06 single point (44 atoms, 12 k-points, spin-polarised): 5.3 min on 32 vCPUs (AMD EPYC).", "Together these used 11 vCPU-hours."]}}